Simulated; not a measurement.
{"property": "core-level binding energies and their shifts (XPS)", "surface": "bare Ge(100), with buckled dimers (p(2×2))", "species": "ClF3 (chlorine trifluoride), after a reaction on the surface. It is split into Cl (bonded to the surface's Ge) and 3 × F (bonded to the surface's Ge). Within the adsorbate 3 Cl–F bonds opened.", "structure_from": "r²SCAN+rVV10 in our DFT code relaxed it, after a search with a learned potential. That search was for the whole adsorbate and met this product on the way, so other products may lie lower, and the barrier to it wasn't calculated. In that functional it lies at -11.26 eV from the clean slab and the free adsorbate.", "series": ["Core levels of the products of the adsorption of fluorinating gases on bare Ge(100), with buckled dimers (p(2×2)), changing the gas", "Core levels of the products of the adsorption of ClF3 on the bare (100) faces of group IV, changing the crystal", "Core levels of the products of the adsorption of ClF3 on Ge(100), changing how the surface is ended"], "slab": "The slab was cut from the bulk crystal, with 7 atomic layers and an H-capped back. The lowest 2 layers and their H are held. Here its cell has 56 Ge, 16 H, Cl and 3 F in all, on 1.28 nm², which makes 0.78 of the added species per nm². The p(2×2) buckling stands in for the real face's closely related c(4×2).", "definition": "A binding energy is the energy that takes one electron out of that atom's core shell, with the other electrons relaxed and the nuclei held, as in the main line of an X-ray photoelectron spectrum (XPS). It counts from the clean face's vacuum level, with the substrate's own lines held where they are on the clean face, as spectra are aligned in practice. A measured spectrum counts from the sample's Fermi level, and so lies several eV lower, so it's the distances between the lines here, the substrate's included, that compare with one. A shift is this line less the other, so that a positive one is a higher binding energy. Its initial-state part is the change in the depth of the shell's Kohn–Sham level without a hole, and its final-state part is the rest, which is negative where the hole is better screened. Satellites, multiplets and vibrations are left out.", "method": "Plane-wave PAW DFT in VASP 6.6.1, in r²SCAN, HSE06 and PBEsol, all on that one structure, with a cutoff of 450 eV, real-space projectors, Gaussian smearing of 0.05 eV, a shifted 2×2 mesh, and the Coulomb kernel cut off across the vacuum. The PAW files are Ge_d, H, Cl_GW and F. Each energy is the difference of two self-consistent total energies, with and without the hole (ΔSCF). The hole is spherical and has no spin, and the rest of the core is frozen. The runs have no spin. The electron leaves the slab. Our own classical correction turns the thin slab, with a hole in every cell, into a thick solid with one hole. It treats the hole as a charge in a layered dielectric (after Komsa and Pasquarello, Phys. Rev. Lett. 110, 095505, 2013), whose permittivity is the slab's own answer to a field in r²SCAN. With a hole the bands' fillings are held, with few or no empty bands, so VASP's warnings of too few bands and of their order are expected. The energy is minimised until a step gains under 3 meV, or for at most 16 steps (twice, if those still gain over 30), in PBEsol from the ground state's orbitals, and then in each other functional from the last one's. That aims at the state which grows out of the ground state, though where the hole pulls an empty level down, electrons can drift into it. Ge's 3d shell is in the valence, so a hole in its 3p shell stands in for one in 3d. HSE06 took one point of that mesh, plus r²SCAN's change from there to the whole mesh. Charges are Bader's, from critic2, and count the hole's own. They're only a rough guide to a shift, since a hole makes its atom's basin swell, and the border between two atoms of one element moves easily. So a species' gain of Bader electrons overstates what the hole draws from the slab, most of all where its atom is bonded to the surface. A bond here is a distance within about 0.4 Å of the sum of two covalent radii.", "scale": "The calculation gives only differences, so each functional is made to match one measured line of each element, which no shift depends on: Cl 2p3/2 at 207.39 eV in HCl gas (as given by Beach, 1985); F 1s at 694.31 eV in HF gas (as given by Beach, 1985); Ge 3d5/2 at 36.85 eV in GeH4 gas (our estimate from the unresolved doublet's 36.9 eV in Perry and Jolly, 1973, on a later calibration).", "known_errors": "Our lab check was on bare and ended faces of Si, Ge, diamond and SiC, small organic molecules on Si and Ge, and bare III–V faces. r²SCAN missed 31 measured shifts between two lines of one element in one sample by 0.12 eV on average, or 25% of their mean size (HSE06 by 0.12 eV and PBEsol by 0.14 eV), and by 0.6 at most, and had the right sign in 24 of the 25 of 0.2 eV or more. It missed 6 distances between lines of unlike elements by 0.17 eV on average, or 0.06% (HSE06 by 0.16 eV and PBEsol by 0.24 eV), and by 0.3 at most. In a change of those from one species or surface to another it missed by 0.23 eV, or 25% of the changes' mean size. That met our own marks. On the molecules by which we chose the PAW files, r²SCAN's shifts differed on average from those of all-electron PySCF, whose whole core relaxes, by 0.09 eV for Cl (3%; 7 molecules; 0.03 eV in the final-state part alone), 0.03 eV for F (3%; 8 molecules; 0.01 eV in the final-state part alone) and 0.04 eV for Ge (1%; 5 molecules; 0.10 eV in the final-state part alone). In tests on a few insulators and semiconductors, a line moved by 0.03 eV on average and 0.16 at most with the holes twice as far apart, at the same coverage (21 holes, in PBEsol); by 0.03 eV on average and 0.10 at most with a thicker slab (9 holes, in PBEsol); by 0.01 eV on average and 0.08 at most with a finer k-mesh (15 holes, in PBEsol); by 0.03 eV on average and 0.13 at most with a cutoff of 600 eV and exact projectors (9 holes, in r²SCAN). No shift of a surface species from a free molecule was checked against measurements, and such a one also has the error of the face's vacuum level. The lines are for this coverage, and include the field of the species in the other cells. In three PBEsol tests outside metals, a quarter of the coverage moved a line by 0.14 to 0.37 eV, or 14 to 27% of the species' change to the vacuum level. A line also depends on its structure: bonds 0.02 Å shorter moved one molecule's Hf 4f by 0.22 eV.", "substrate": {"about": "Its own lines are of a hole on one atom near the clean slab's middle, which is only 4 Å under its outermost atoms, moved by their initial-state shifts to the mean of that element's atoms there.", "binding_energy_eV": {"Ge 3d5/2": {"r²SCAN": 33.8, "HSE06": 33.82, "PBEsol": 33.82}}, "standard_deviation_of_those_atoms'_levels_in_r²SCAN_eV": {"Ge": 0.07}, "electronic_permittivity_in_the_slab's_middle_in_r²SCAN": 15.5, "change_of_the_vacuum_level_from_the_clean_face's_in_r²SCAN_eV": 1.09}, "lines": [{"line": "Cl 2p3/2", "atom": "Cl1", "which_is": "Cl, bonded to Ge of the surface", "atoms_like_it_with_itself": 1, "bond_lengths_ang": {"surface Ge": [2.17]}, "height_over_the_clean_face's_outermost_heavy_atom_ang": 1.6, "binding_energy_eV": {"r²SCAN": 203.06, "HSE06": 203.0, "PBEsol": 203.04}, "shifts": [{"from": "free ClF3's Cl bonded to 3 F", "eV": {"r²SCAN": -9.73, "HSE06": -10.12, "PBEsol": -9.53}, "initial-state_part_in_r²SCAN_eV": -6.75, "final-state_part_in_r²SCAN_eV": -2.98}], "in_r²SCAN": {"bader_charge_without_and_with_the_hole_e": [-0.53, 0.1], "species'_gain_of_bader_electrons_with_the_hole": 0.35, "correction_for_the_hole's_images_already_included_eV": 2.46}}, {"line": "F 1s", "atom": "F2", "which_is": "F, bonded to Ge of the surface", "atoms_like_it_with_itself": 3, "bond_lengths_ang": {"surface Ge": [1.75]}, "height_over_the_clean_face's_outermost_heavy_atom_ang": 1.2, "binding_energy_eV": {"r²SCAN": 688.79, "HSE06": 688.68, "PBEsol": 688.78}, "shifts": [{"from": "free ClF3's F bonded to Cl (the mean of 3 such atoms, at 693.16 eV in r²SCAN, which lie from 692.35 to 694.77)", "eV": {"r²SCAN": -4.37, "HSE06": -4.44, "PBEsol": -4.39}, "initial-state_part_in_r²SCAN_eV": -2.38, "final-state_part_in_r²SCAN_eV": -1.99}], "in_r²SCAN": {"bader_charge_without_and_with_the_hole_e": [-0.7, 0.01], "species'_gain_of_bader_electrons_with_the_hole": 0.24, "range_of_the_like_atoms'_initial-state_shifts_from_this_one_eV": [-0.06, 0.01], "correction_for_the_hole's_images_already_included_eV": 2.42}}, {"line": "Ge 3d5/2", "atom": "Ge3", "which_is": "surface Ge bonded to 3 Ge, and to F of the species", "atoms_like_it_with_itself": 3, "bond_lengths_ang": {"Ge": [2.45, 2.46, 2.53], "species F": [1.75]}, "height_over_the_clean_face's_outermost_heavy_atom_ang": -0.4, "binding_energy_eV": {"r²SCAN": 34.48, "HSE06": 34.53, "PBEsol": 34.43}, "shifts": [{"from": "the substrate's own line", "eV": {"r²SCAN": 0.68, "HSE06": 0.71, "PBEsol": 0.61}, "initial-state_part_in_r²SCAN_eV": 0.35, "final-state_part_in_r²SCAN_eV": 0.33}], "in_r²SCAN": {"bader_charge_without_and_with_the_hole_e": [0.69, 0.47], "range_of_the_like_atoms'_initial-state_shifts_from_this_one_eV": [-0.09, 0.0], "correction_for_the_hole's_images_already_included_eV": 2.15}}, {"line": "Ge 3d5/2", "atom": "Ge4", "which_is": "surface Ge bonded to 3 Ge, and to Cl of the species", "atoms_like_it_with_itself": 1, "bond_lengths_ang": {"Ge": [2.45, 2.45, 2.52], "species Cl": [2.17]}, "height_over_the_clean_face's_outermost_heavy_atom_ang": -0.5, "binding_energy_eV": {"r²SCAN": 34.3, "HSE06": 34.34, "PBEsol": 34.27}, "shifts": [{"from": "the substrate's own line", "eV": {"r²SCAN": 0.5, "HSE06": 0.52, "PBEsol": 0.44}, "initial-state_part_in_r²SCAN_eV": 0.28, "final-state_part_in_r²SCAN_eV": 0.22}], "in_r²SCAN": {"bader_charge_without_and_with_the_hole_e": [0.47, 0.21], "correction_for_the_hole's_images_already_included_eV": 2.18}}], "agreement_of_the_functionals": {"shifts_whose_sign_they_agree_on": 4, "shifts_whose_sign_they_disagree_on": 0, "their_mean_span": "0.21 eV, or 5% of the shifts' mean size"}, "clean_face's_top_atoms'_binding_energies_in_r²SCAN_eV": ["Ge bonded to 3 Ge, 0.0 Å deep: 33.29", "Ge bonded to 4 Ge, 1.6 Å deep: 33.65", "Ge bonded to 3 Ge, 0.8 Å deep: 33.86"], "structure": {"about": "In Å, with z along the outward normal. The atoms with lines are numbered, and the rest of the species and the slab's nearest atoms follow.", "cell_ang": [[11.313, 0.0, 0.0], [0.0, 11.313, 0.0], [0.0, 0.0, 22.0]], "atoms": ["Cl1 0.00 0.00 0.00", "F2 -2.75 2.68 -0.41", "Ge3 2.28 3.42 -2.04", "Ge4 -0.52 0.48 -2.05", "F 2.76 3.00 -0.41", "F 0.10 5.62 -0.41", "Ge -2.28 2.28 -2.05", "Ge 0.52 5.23 -2.06", "Ge -1.58 -1.41 -3.21", "Ge 1.36 1.50 -3.25", "Ge 4.20 4.34 -3.26", "Ge -4.21 1.37 -3.26", "Ge -1.37 4.22 -3.25", "Ge 1.57 7.13 -3.20"]}, "run_times": ["the ground state of a slab in VASP, in PBEsol and then r²SCAN, with its answer to a field (76 atoms): 1,297 s on 16 vCPUs (Intel Xeon).", "the ground state of a slab in VASP, in PBEsol and then r²SCAN and then HSE06 (76 atoms): 2,805 s on 16 vCPUs (AMD EPYC).", "a core hole of a slab in VASP, in PBEsol and then r²SCAN, 4 runs (76 atoms): 525 to 781 s each on 16 vCPUs (AMD EPYC, Intel Xeon).", "a core hole of a slab in VASP, in PBEsol and then r²SCAN and then HSE06, 4 runs (76 atoms): 1,200 to 1,498 s each on 16 vCPUs (AMD EPYC, Intel Xeon)."]}